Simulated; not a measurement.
{"formula": "Y7Ir2Bi2", "space_group": "Imm2", "property": "plasma frequency and Fermi velocity", "method": {"name": "r²SCAN", "program": "The DFT code and BoltzTraP2 26.3.1", "known_error": "In our tests on 28 metals, its plasma frequencies missed the measured ones by 13% in the median and were mostly too high, most of all in the magnets Fe and FeSn, at 1.7 and 2.6 times the measured."}, "notes": ["BoltzTraP2 interpolated the bands from 920 irreducible k-points. The sums over the Fermi surface are at 300 K, without spin–orbit coupling. The plasma frequency is Drude's, unscreened. All electrons are taken to have one mean free path λ, which isn't calculated. Correlations that make electrons heavier are left out.", "These are the figures of the magnetic order that is given, and can change much with that order.", "The remaining notes are on the crystal's structure and ground state.", "r²SCAN can give a metal moments that are too large, or that the real one lacks, and can choose the wrong order."], "structure": {"cell": {"a": 4.036, "b": 15.979, "c": 9.439}, "sites": [["Y", "2a", 0, 0, 0], ["Y", "4d", 0, 0.1286, 0.411], ["Y", "4d", 0, 0.3125, 0.6212], ["Y", "4d", 0, 0.3532, 0.2611], ["Ir", "4d", 0, 0.2416, 0.9248], ["Bi", "2a", 0, 0, 0.6652], ["Bi", "2b", 0, 0.5, 0.7543]], "relaxed_in": "r²SCAN", "starting_structure": "a calculated one from the Alexandria database"}, "values": {"plasma_frequency_eV": 1.47, "rms_fermi_velocity_1e5_m_per_s": 2.22, "resistivity_times_mean_free_path_1e-16_ohm_m2": 54.9, "lowest_plasma_frequency_eV": 1.08, "highest_plasma_frequency_eV": 1.72, "resistivity_times_mean_free_path_along_best_axis_1e-16_ohm_m2": 43.1, "resistivity_times_mean_free_path_along_worst_axis_1e-16_ohm_m2": 84.5, "spin_polarisation_of_current_percent": 14}, "ground_state": {"method": "r²SCAN", "program": "dft", "energy_above_hull_meV_per_atom": 78, "magnetic_order": "ferromagnetic"}, "notes_on_the_results": {"notes": ["The plasma frequency is 1.72 eV along a, 1.52 along c and 1.08 along b, with a root mean square of 1.47.", "The resistivity times λ is 43.1 × 10⁻¹⁶ Ω m² along a, 51.1 along c and 84.5 along b, with a harmonic mean of 54.9.", "The mean plasma frequency is 1.11 eV for the majority spin and 0.96 eV for the minority spin, which add in squares. In these sums the two spins have 0.25 and 0.21 states per eV and atom, with root-mean-square velocities of 2.28 and 2.15 × 10⁵ m/s. With one relaxation time, the current's spin polarisation is 14%, in favour of the majority spin."]}, "run_times": {"this_property": ["r²SCAN single point with band energies, 6 runs (11 atoms, 576 k-points, spin-polarised): from 76 s (bands at 48 k-points) to 2.1 min (bands at 460 k-points) on 16 vCPUs, summing to 11 min.", "BoltzTraP2, band interpolation and Boltzmann transport, 3 runs (11 atoms, 17 bands): from 4 s (48 irreducible k-points) to 9 s (920 irreducible k-points) on 4 vCPUs (AMD EPYC), summing to 17 s.", "Together these used 2.9 vCPU-hours."]}}